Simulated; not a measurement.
{"formula": "Al2GeO4", "space_group": "Ama2", "property": "quasiparticle band gap", "method": {"name": "G₀W₀ from r²SCAN, without phonons or spin–orbit coupling, but for the values that name the coupling", "program": "dft", "known_error": "In our tests on 25 oxides such as SnO₂, CaO and LaAlO₃, G₀W₀ from r²SCAN missed 12 measured band gaps by 0.4 eV on average, either way, and lay 0.3 above 13 edges of absorption."}, "notes": ["For the gap with spin–orbit coupling, each band edge is moved as the coupling moves it in r²SCAN.", "Excitons absorb light below this gap: by some tens of meV in a covalent semiconductor, by up to several tenths of an eV in an oxide, and by 1 to 4 eV where molecular ions or separate groups, such as NO₂⁻ or VO₄³⁻, hold them.", "The DFT code gives the quasiparticle levels, and our own scripts extrapolate them in plane waves and k-points and interpolate them onto a denser mesh of k-points.", "Coordinates of k are in the reciprocal axes of the conventional cell."], "values": {"band_gap_eV": 6.78, "gap_type": "indirect", "valence_top_at": "zone-boundary point k = (0, 0.5, 0.5)", "conduction_bottom_at": "Γ", "least_direct_gap_eV": 6.88, "least_direct_gap_at": "zone-boundary point k = (0, 0.5, 0.5)", "numerical_error_eV": 0.07, "quasiparticle_weight_at_valence_top": 0.8, "quasiparticle_weight_at_conduction_bottom": 0.83, "gap_between_the_same_states_in_r²SCAN_eV": 4.59, "gap_between_the_same_states_with_bare_exchange_eV": 11.9, "band_gap_with_spin_orbit_eV": 6.78, "least_direct_gap_with_spin_orbit_eV": 6.88}, "structure": {"cell": {"a": 8.102, "b": 9.571, "c": 4.963}, "sites": [["Al", "8c", 0.0522, 0.1677, 0], ["Ge", "4b", 0.25, 0.0825, 0.4914], ["O", "4a", 0, 0, 0.0708], ["O", "4b", 0.25, 0.1882, 0.1622], ["O", "8c", 0.0763, 0.2042, 0.6511]], "relaxed_in": "r²SCAN", "starting_structure": "a guess, made by putting other elements into another crystal's structure, and relaxing or resizing it with learned potentials"}, "ground_state": {"method": "r²SCAN", "program": "dft", "energy_above_hull_meV_per_atom": 139, "band_gap_eV": 4.59, "magnetic_order": "none"}, "notes_on_the_results": {"notes": ["On 32 k-points, with the screening and the empty bands cut off at 100 eV, G₀W₀'s gap is an unconverged 6.44 eV. Extrapolating the mesh, from 18 and 32 points, changes that by +0.02 eV. Extrapolating the basis, by runs with harder PAW files and cutoffs of up to 260 eV on a coarser mesh, and by a remainder that is fitted to higher cutoffs in small cells, changes it by +0.32 eV. The numerical error is about ±0.07 eV, mostly from the basis.", "Spin–orbit coupling changes r²SCAN's gap by under 0.02 eV."]}, "run_times": {"this_property": ["G₀W₀@r²SCAN quasiparticle energies with their ground state, 5 runs (14 atoms): from 8 s (4 k-points, 481 bands, 100 eV screening cutoff) to 36 s (32 k-points, 481 bands, 100 eV screening cutoff) on 4 vCPUs (AMD EPYC), summing to 2.1 min.", "G₀W₀@r²SCAN quasiparticle energies with their ground state (14 atoms, 4 k-points, 1,892 bands, 260 eV screening cutoff): 37 s on 16 vCPUs (AMD EPYC).", "r²SCAN single point with band energies (14 atoms, 48 k-points, bands at 10 k-points): 9 s on 4 vCPUs (AMD EPYC).", "r²SCAN+SOC single point with band energies (14 atoms, 48 k-points, with a search for the band edges over many further k-points): 13 s on 16 vCPUs (AMD EPYC).", "Together these used 23 vCPU-minutes."]}}